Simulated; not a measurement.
{"formula": "SnO", "space_group": "P4/nmm", "property": "a dopant's or impurity's charge states, levels and formation energy", "of": {"defect": "interstitial N"}, "series": ["Guests between the atoms in SnO (P4/nmm)", "N between the atoms in different crystals"], "results": {"r²SCAN+rVV10": {"method": {"name": "r²SCAN+rVV10 supercell at one k-point, searched from several starting structures in PBEsol, with more supplied afterwards, corrected for its size, and set against HSE06's band edges, with the energies of the states that are stable or nearly so from a larger supercell of 100 atoms at four k-points", "program": "VASP 6.6.1 for the supercells and the alignment of the band edges, and our DFT code for the host's permittivities, gap in HSE06 and competing phases, with our own scripts for the search, the relaxations and the size correction", "known_error": "As it's run here, against 10 measured levels of interstitials (all in Si or Ge), this method was 0.08 eV off on average, or 7% of the gap (18% at worst), where guessing mid-gap is 27% off. Any that it didn't find in the gap (2) count as at its edge. That passed our mark. For impurities of all sorts it missed our pass mark in Ge, since it lacked over a fifth of the levels and it often mistook the change from one guest to another: 29 levels were 24% of the gap off on average, and mostly too high. The tests of the method as it's run here weren't blind: the calculation, and our rules for which values count, were refined after results on those cases had been seen, though nothing was fitted to them. Formation energies were checked only for 8 interstitial 3d metals in Si, and were 0.43 eV (16%) from measured ones on average, and mostly too low.", "formation_energies": "They are VASP's, all raised by 0.09 eV, which is our DFT code's difference from it on single points at a charge of −1, each with its own elements. That is because VASP's PAW files here are lighter."}, "values": {"host_band_gap_in_HSE06_eV": 0.27, "stable_charges": [0, -1], "further_charges_may_be_stable": true, "transition_levels": [{"charges": "0/-1", "above_valence_band_eV": null, "below_conduction_band_eV": null}], "formation_energy_with_fermi_level_at_valence_band_top_eV": {"0": null, "-1": 2.73}, "formation_energy_with_fermi_level_in_mid_gap_eV": 2.59, "growth_for_these_energies": {"favours_the_defect": "most", "chemical_potentials_from_elements_at_0_K_eV": {"N": -1.03}, "in_equilibrium_with": ["N₂ gas at 1000 K and 1 bar"]}}, "bader_charges": {"method": "Bader's partition of r²SCAN+rVV10's density in our DFT code, on VASP's structures and spins, in units of e. They are usually much smaller than formal charges.", "by_the_cell's_charge": {"−1": {"guest": -1.61, "nearest_neighbours": [{"element": "Sn", "count": 4, "mean_charge": 1.27, "in_the_perfect_crystal": 1.33}]}}}, "second_code": {"method": "Our DFT code repeated the stable states in r²SCAN+rVV10 as single points on VASP's structures and spins, with its own PAW files and its own energies of the elements. It then searched each for a lower electronic state, with the spin free and the atoms held. The structures, the band edges, any change in a larger supercell and any hydrogen-like estimate are taken from the first calculation, so those aren't checked.", "formation_energy_from_the_elements_in_mid_gap": {"VASP_eV": 1.47, "dft_eV": 1.56, "difference_as_percent": 6.2}, "search_by_charge": {"−1": "It found no state more than 0.05 eV lower."}}}, "HSE06": {"method": {"name": "HSE06 supercell at one k-point, with the atoms relaxed from where r²SCAN+rVV10 left them after a search in PBEsol, and from the structures that were supplied afterwards, and corrected for its size, with r²SCAN+rVV10's changes of energy in a larger supercell of 100 atoms at four k-points", "program": "Our DFT code, after the semilocal runs in VASP 6.6.1, with our own scripts for the search, the relaxations and the size correction", "known_error": "As it's run here, against 9 measured levels of interstitials (all in Si or Ge), this method was 0.13 eV off on average, or 12% of the gap (28% at worst), where guessing mid-gap is 26% off. Any that it didn't find in the gap (2) count as at its edge. That missed our pass mark, since it lacked over a fifth of the levels. It gave no value for 1 more. For impurities of all sorts it missed our pass mark in Ge, since it lacked over a fifth of the levels and it often mistook the change from one guest to another: 30 levels were 24% of the gap off on average, and mostly too high. The tests of the method as it's run here weren't blind: the calculation, and our rules for which values count, were refined after results on those cases had been seen, though nothing was fitted to them."}, "values": {"host_band_gap_eV": 0.33, "stable_charges": [0, -1], "further_charges_may_be_stable": true, "transition_levels": [{"charges": "0/-1", "above_valence_band_eV": null, "below_conduction_band_eV": null}]}}, "DD-RSH-CAM": {"method": {"name": "DD-RSH-CAM supercell at one k-point, with the atoms relaxed from where r²SCAN+rVV10 left them after a search in PBEsol, and from the structures that were supplied afterwards, and corrected for its size, with r²SCAN+rVV10's changes of energy in a larger supercell of 100 atoms at four k-points", "program": "Our DFT code, after the semilocal runs in VASP 6.6.1, with our own scripts for the search, the relaxations and the size correction", "known_error": "As it's run here, against 9 measured levels of interstitials (all in Si or Ge), this method was 0.23 eV off on average, or 20% of the gap (54% at worst), and mostly too high, where guessing mid-gap is 26% off. Any that it didn't find in the gap (2) count as at its edge. That missed our pass mark, since it lacked over a fifth of the levels. It gave no value for 1 more. For impurities of all sorts it missed our pass mark in Ge, since it lacked over a fifth of the levels and it often mistook the change from one guest to another: 30 levels were 23% of the gap off on average, and mostly too high. The tests of the method as it's run here weren't blind: the calculation, and our rules for which values count, were refined after results on those cases had been seen, though nothing was fitted to them."}, "values": {"host_band_gap_eV": 0.56, "stable_charges": [0, -1], "further_charges_may_be_stable": true, "transition_levels": [{"charges": "0/-1", "above_valence_band_eV": null, "below_conduction_band_eV": null}]}}}, "agreement": "The functionals r²SCAN+rVV10, HSE06 and DD-RSH-CAM agree that this defect can turn negative (an acceptor level), and that it is stable at a charge of 0 and −1. A level counts here however deep it is, and needn't dope the crystal. Further charges may be stable in each. No level has a value in two of them. Levels that aren't settled in r²SCAN+rVV10, HSE06 and DD-RSH-CAM are left out of this comparison, and may differ more. These results aren't independent: they share the structures that were supplied, the hybrids otherwise start from r²SCAN+rVV10's structures and spins, or from each other's, and try no other charge, and r²SCAN+rVV10 takes HSE06's band edges.", "formation_energy_from_the_elements_in_mid_gap": {"about": "The guest comes from its element at 0 K, and any atom that it replaces returns to its own, so no compound limits their chemical potentials. The Fermi level is in the middle of HSE06's gap, and each method has its own lowest charge there. The elements have r²SCAN's structures and magnetic orders in each method, but for weak moments and moves worth under 0.05 eV, and any change that r²SCAN found in a larger supercell is added in each. Unless it's noted otherwise, the r²SCAN and rev-vdW-DF2 values are VASP's, shifted by our DFT code's difference from it on single points in r²SCAN. The HSE06 value comes from the same code and supercells as its levels, with no dispersion forces. The rev-vdW-DF2 value comes from single points in VASP on r²SCAN's structures and spins, at each charge within 0.5 eV of the lowest in r²SCAN. HSE06's and rev-vdW-DF2's formation energies haven't been checked against measurements.", "r²SCAN+rVV10": {"program": "VASP, shifted towards our DFT code", "charge": -1, "energy_eV": 1.56}, "HSE06": {"no_value": "It isn't settled in this method."}, "rev-vdW-DF2": {"program": "VASP, shifted towards our DFT code", "charge": -1, "energy_eV": 1.83}, "agreement": {"on_the_sign": "they agree", "spread_eV": 0.27, "spread_as_percent_of_the_mean_size": 16}}, "explaining_quantities": {"about": "These are for the first supercell, and the charges that came out stable, except those whose energy is only an estimate. Each functional relaxes from the last one's structure, and stops once it's predicted to gain under 8 meV more (16 in r²SCAN, after its first step), so distances may be a few hundredths of an Å off its own minimum, or still the last one's. One k-point can split bonds that should be equal, by as much as 6% for a soft centre in a narrow gap, and so a splitting of that size doesn't show a real distortion. A guest's move off its site may be false too. Orbitals are Kohn–Sham ones at the supercell's one k-point, which misses the band edges, and count from that functional's own valence-band top with no correction for the cell's charge, so they aren't transition levels. The nearest atoms needn't all be bonded.", "host_band_edges_on_r²SCAN+rVV10's_structure_with_the_mean_potentials_aligned": {"r²SCAN+rVV10": {"valence_band_top_eV": 0.0, "conduction_band_bottom_eV": 0.03}, "HSE06": {"valence_band_top_eV": -0.16, "conduction_band_bottom_eV": 0.11}}, "host_static_permittivity_in_r²SCAN_principal_values": [12.6, 22.2, 22.2], "r²SCAN+rVV10": {"moments_and_shares": "within VASP's atomic spheres", "by_charge": {"-1": {"no_atom_moved_in_this_functional": true, "nearest_atoms_Å": {"Sn": [2.14, 2.14, 2.16, 2.17]}, "largest_move_of_a_host_atom_Å": 2.78, "the_cell's_moment_μB": 0, "highest_filled_orbital": {"eV": -0.14, "percent_on_the_guest": 3}, "lowest_empty_orbital": {"eV": 1.06, "percent_on_the_guest": 0}}}}, "HSE06": {"moments_and_shares": "Hirshfeld's and Voronoi's, in our DFT code", "by_charge": {"-1": {"is_settled": false, "nearest_atoms_Å": {"Sn": [2.13, 2.14, 2.14, 2.16]}, "largest_move_of_a_host_atom_Å": 2.8, "the_cell's_moment_μB": 0, "highest_filled_orbital": {"eV": -0.21, "percent_on_the_guest": 3}, "lowest_empty_orbital": {"eV": 1.43, "percent_on_the_guest": 0}}}}, "DD-RSH-CAM": {"moments_and_shares": "Hirshfeld's and Voronoi's, in our DFT code", "by_charge": {"-1": {"is_settled": false, "nearest_atoms_Å": {"Sn": [2.12, 2.14, 2.14, 2.16]}, "largest_move_of_a_host_atom_Å": 2.82, "the_cell's_moment_μB": 0, "highest_filled_orbital": {"eV": -0.21, "percent_on_the_guest": 3}, "lowest_empty_orbital": {"eV": 1.65, "percent_on_the_guest": 0}}}}}, "structure": {"host": {"relaxed_in": "r²SCAN+rVV10", "relaxed_by": "our DFT code", "origin_choice": 2, "cell": {"a": 3.795, "c": 4.767}, "sites": [["Sn", "2c", 0.25, 0.25, 0.2403], ["O", "2a", 0.75, 0.25, 0]], "starting_structure": "a measured one from the Crystallography Open Database"}, "defect_in_r²SCAN+rVV10": {"supercell_vectors_Å": [[7.589, -3.795, 4.767], [3.795, 7.589, -4.767], [-3.795, 7.589, 4.767]], "the_16_nearest_atoms_from_the_guest_by_charge_Å": {"-1": [["Sn", -0.01, -1.82, 1.13], ["Sn", -1.72, 0.17, -1.27], ["Sn", 1.8, 0.06, -1.18], ["Sn", 0.01, 1.86, 1.11], ["O", 1.95, -1.92, -0.02], ["O", -1.97, 1.97, -0.01], ["O", -1.95, -1.99, 0.03], ["O", 1.96, 1.98, 0.0], ["O", -0.2, 1.85, -2.13], ["O", 0.02, -3.78, -0.08], ["O", 3.8, 0.04, 0.04], ["O", -0.01, 3.82, -0.04], ["O", -3.84, 0.04, 0.06], ["Sn", -1.9, 0.02, 3.58], ["Sn", 1.93, 0.03, 3.58], ["Sn", 0.03, -1.89, -3.65]]}}}, "notes": {"on all the methods": ["Charges from −1 to −3 were calculated, in a supercell of 48 atoms whose images lie 9.7 Å apart. There, at one mean-value k-point, away from Γ, VASP relaxed 23 defect structures with PBEsol, and then, with r²SCAN+rVV10, the best at each charge that the defect held. A relaxation stops, often at its first step in the second functional, once it is predicted to gain under 4 meV more in the first or 8 meV in the second (16 after its first step), and that gain is counted. One that runs out of steps may have up to 50 meV left. The size correction (after Kumagai and Oba) uses a static permittivity of 13 to 22 by axis. That permittivity may not be converged. Of the structures in PBEsol, 12 began from random places, at a charge of −1. Where PBEsol left other forms near the best there, the lowest few were relaxed in r²SCAN+rVV10 too. Last, two in PBEsol began from the best structure of a nearby charge. That stage found no clearly lower state that is counted. Since the first supercell's size can decide between close structures, two more of them, at a charge of −1, were relaxed in r²SCAN+rVV10 in a larger one too. No clearly lower state came of that. After all that, one more structure was supplied, since other runs of ours suggested a lower state or a further stable charge. At −1 there was one that we had reached by relaxations, at this charge or others, from a structure that our searches by DFT had found for another guest in this crystal. That one was relaxed in r²SCAN+rVV10 in the first supercell and, if it was sound there, in the larger one, which decides. That lowered r²SCAN+rVV10's own state by 0.22 eV at −1. Each form that we had reached so was also tried in PBEsol at any nearby charge where it seemed promising, and only the best were supplied.", "But for what was supplied, only its likeliest places and some random ones were calculated, so a lower one may have been missed.", "A guest that takes a host atom's site, and leaves that atom between the others, can count as this defect too, but the search often misses such forms. The values aren't compared with those of the two as separate defects, which may cost less.", "At a charge of −1 it has in effect taken one O's site in the first supercell, so the atom without a site is the host's.", "Only the nearest neighbours are listed, so longer bonds may be left out.", "Every value leaves out spin–orbit coupling.", "The host was relaxed with its symmetry kept. On a coarser k-mesh that both codes took, VASP's gap with the supercell's PAW files differs from our DFT code's in HSE06 by +0.017 eV (+6.2%), and in DD-RSH-CAM by +0.030 eV (+8.4%).", "DD-RSH-CAM's share of exact exchange comes from the electronic permittivity in r²SCAN, and wasn't made self-consistent. Fitted to the screening in the random-phase approximation on r²SCAN's bands, its inverse range is 1.30 Å⁻¹.", "The search can still miss a lower structure. In 91 settled defects of a random sample, twelve further random starting structures at each charge that they held lowered the least energy at some Fermi level by over 0.1 eV in 11, in r²SCAN's first supercell. The median of those falls was 0.4 eV (17% of the gap), and the largest 1.9 eV. Counting unstable charges too, 27 of 424 states fell by over 0.1 eV. This record's values include no such further random structures.", "To scale any error here, 0.1 eV is 37% of this crystal's gap in HSE06. The tests and other runs of ours that the methods' notes cite mostly used earlier builds of the programs."], "on r²SCAN+rVV10": ["Aligned by the mean electrostatic potential, HSE06's valence-band top lies 0.16 eV below r²SCAN+rVV10's, and its conduction-band bottom 0.08 eV above r²SCAN+rVV10's, whose gap is 0.03 eV with the supercell's settings. Since its bands meet or nearly do, r²SCAN+rVV10's edges needn't be the same states as HSE06's, so whatever rests on them is rough. Unless it is said below, a deep level stays put while those edges move, so its depth changes by that edge's shift.", "With r²SCAN+rVV10, VASP also relaxed the states that are stable or nearly so in a larger supercell, of 100 atoms whose images lie 12.3 Å apart, and corrected them likewise. That changed their energies by +0.02 eV at −1. In that cell they and the perfect crystal were last relaxed with four k-points in place of one, which by itself changed their energies by up to 0.07 eV. The results include those changes, while the structures are the first cell's. Any other charge takes the change of the nearest one that was repeated. Counting from the valence-band top, the first cell alone gave (0/−1) not settled.", "The level (0/−1) isn't settled: at a charge of 0, its hole might trap itself in so polar a crystal, and no distortion that would trap it was calculated. It isn't known whether the defect can turn positive.", "At a charge of −1, it has 4 Sn at 2.15 Å, and one O atom has moved 2.8 Å away from it.", "From its element at 0 K, whatever else that would form, it costs 1.03 eV less.", "These further numbers aren't settled. With a calculated band mass of 2.6 free-electron masses, a hydrogen-like model would bind the hole at a charge of 0 by roughly 0.11 eV.", "These numbers aren't settled, and are only for information. With the Fermi level at the valence-band top, the formation energy came out at 2.62 eV or less at a charge of 0. A bound isn't a run's energy, but that of the next charge with a weakly bound carrier added.", "With the Fermi level at the valence-band top, the formation energy is 5.11 eV at a charge of −2 and 5.50 eV at −3. By these runs those charges are never stable, and in a larger cell the defect may not keep them.", "N₂ is taken as no richer than at 1000 K and 1 bar, and all else is at 0 K.", "The chemical potentials rest on energies at 0 K in r²SCAN+rVV10, by our DFT code, of the elements, the host and any competing phases, each relaxed within its symmetry and searched for lower magnetic states in small cells. Those phases were picked from lists of known and predicted crystals by earlier calculations and learned potentials' estimates, so one may have been missed. Unmeasured cells that seem to be only the host with a little of the guest weren't counted."], "on HSE06": ["Our DFT code then relaxed the perfect cell and four of the defect's structures in HSE06, on the same lattice but without dispersion forces. The perfect cell's atoms moved by up to 0.02 Å, which gained 0.05 eV, and the defect's structures were given the same moves beforehand. The valence-band top and the gap of 0.33 eV are HSE06's by our DFT code for the crystal's own cell, whose atoms were relaxed likewise, but on a k-mesh and with its symmetry kept. That widened the gap by 0.06 eV.", "At each structure's end our DFT code searched for a lower electronic state, with the net spin free. The atoms were held in that search, so it can miss a state that is lower only once they have moved. For the states that count it found none more than 0.03 eV lower.", "Last, this hybrid relaxed the defect straight from each supplied structure. At −1 that gave the state that counts, whose gain on relaxing is from there.", "With r²SCAN+rVV10, VASP also relaxed the states that are stable or nearly so in a larger supercell, of 100 atoms whose images lie 12.3 Å apart, and corrected them likewise. That changed their energies by +0.02 eV at −1. In that cell they and the perfect crystal were last relaxed with four k-points in place of one, which by itself changed their energies by up to 0.07 eV. HSE06 wasn't run in that cell, and its energies at those charges are given the same changes. Any other charge takes the change of the nearest one that was repeated.", "As the Fermi level rises through the gap, the defect's charge goes from 0 to −1. (0/−1) isn't settled: at a charge of 0, its hole might trap itself in so polar a crystal, and no distortion that would trap it was calculated. It isn't known whether the defect can turn positive.", "Counting from the valence-band top, the study from r²SCAN+rVV10's energies, in HSE06's gap of 0.27 eV on r²SCAN's structure, has (0/−1) not settled.", "At a charge of −1, it has 4 Sn at 2.13 to 2.16 Å, and one O atom has moved 2.8 Å away from it.", "The defect's own relaxation in HSE06 gained 0.02 eV at −1, 0.12 eV at −2 and 0.03 eV at −3."], "on DD-RSH-CAM": ["Our DFT code then relaxed the perfect cell and four of the defect's structures in DD-RSH-CAM, on the same lattice but without dispersion forces. The perfect cell's atoms moved by up to 0.03 Å, which gained 0.26 eV, and the defect's structures were given the same moves beforehand. The valence-band top and the gap of 0.56 eV are DD-RSH-CAM's by our DFT code for the crystal's own cell, whose atoms were relaxed likewise, but on a k-mesh and with its symmetry kept. That widened the gap by 0.20 eV. DD-RSH-CAM's share of exact exchange falls from 100% at short range to 13% at long range, which is the inverse of the crystal's electronic permittivity, and is half way between at 0.4 Å.", "At each structure's end our DFT code searched for a lower electronic state, with the net spin free. The atoms were held in that search, so it can miss a state that is lower only once they have moved. For the states that count it found none more than 0.03 eV lower.", "Last, this hybrid relaxed the defect straight from each supplied structure. At −1 that gave the state that counts, whose gain on relaxing is from there.", "With r²SCAN+rVV10, VASP also relaxed the states that are stable or nearly so in a larger supercell, of 100 atoms whose images lie 12.3 Å apart, and corrected them likewise. That changed their energies by +0.02 eV at −1. In that cell they and the perfect crystal were last relaxed with four k-points in place of one, which by itself changed their energies by up to 0.07 eV. DD-RSH-CAM wasn't run in that cell, and its energies at those charges are given the same changes. Any other charge takes the change of the nearest one that was repeated.", "As the Fermi level rises through the gap, the defect's charge goes from 0 to −1. (0/−1) isn't settled: at a charge of 0, its hole might trap itself in so polar a crystal, and no distortion that would trap it was calculated. It isn't known whether the defect can turn positive.", "Counting from the valence-band top, the study from r²SCAN+rVV10's energies, in HSE06's gap of 0.3 eV, has (0/−1) not settled.", "At a charge of −1, it has 4 Sn at 2.12 to 2.16 Å, and one O atom has moved 2.8 Å away from it.", "The defect's own relaxation in DD-RSH-CAM gained 0.12 eV at −1, 0.17 eV at −2 and 0.07 eV at −3.", "In our tests on oxides of Zn, Cd or main-group metals, DD-RSH-CAM's gap was usually wider than the measured one, in nine of them by 0.7 eV on average. So this gap may be too wide, and levels may lie nearer one edge or both than is given."]}, "run_times": ["HSE06 single point, with a search for lower states, in our DFT code (48 atoms): 269 s on 8 vCPUs (Intel Xeon).", "HSE06 relaxation, with a search for lower states, in our DFT code, 4 runs (48 to 49 atoms): 260 to 946 s each on 8 vCPUs (AMD EPYC, Intel Xeon).", "HSE06 band edges of the host in our DFT code (4 atoms): 5 s on 16 vCPUs (AMD EPYC).", "HSE06 relaxation of the host's own cell in our DFT code (4 atoms): 30 s on 8 vCPUs (Intel Xeon).", "HSE06 band edges of the host in our DFT code (4 atoms): 15 s on 8 vCPUs (AMD EPYC).", "DD-RSH-CAM single point, with a search for lower states, in our DFT code (48 atoms): 415 s on 8 vCPUs (Intel Xeon).", "DD-RSH-CAM relaxation, with a search for lower states, in our DFT code, 4 runs (48 to 49 atoms): 260 to 1,607 s each on 8 vCPUs (AMD EPYC, Intel Xeon).", "DD-RSH-CAM band edges of the host in our DFT code (4 atoms): 12 s on 16 vCPUs (AMD EPYC).", "DD-RSH-CAM relaxation of the host's own cell in our DFT code (4 atoms): 20 s on 8 vCPUs (AMD EPYC).", "DD-RSH-CAM band edges of the host in our DFT code (4 atoms): 45 s on 8 vCPUs (Intel Xeon).", "HSE06 relaxation, with a search for lower states, in our DFT code (49 atoms): 19 s on one H100.", "DD-RSH-CAM relaxation, with a search for lower states, in our DFT code (49 atoms): 23 s on one H100.", "HSE06 single point of a reference in our DFT code (2 atoms): 6 s on 8 vCPUs (AMD EPYC).", "r²SCAN+rVV10 single point, with a search for lower states, in our DFT code, 2 runs (48 to 49 atoms): 37 to 44 s each on 8 vCPUs (AMD EPYC, Intel Xeon).", "r²SCAN+rVV10 single point of a reference in our DFT code (2 atoms): 8 s on 8 vCPUs (AMD EPYC)."]}